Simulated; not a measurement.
{"series": "H (between the sites) paired with another guest in Nb", "what_changes": "the other guest", "about": "These values are gathered from the members' own records, and the series may have further members that aren't given here. A pair of members is compared in the methods that have both. The methods disagree on it if two put it in opposite orders, each by more than any stated margin, and it's otherwise too close to tell if one is within that margin. Signs are counted likewise. A percentage is null where the mean size is within the margin. Agreement between methods doesn't show that they're right.", "quantities": [{"quantity": "the greatest binding energy among the forms calculated, positive where the two attract, in eV", "methods_and_checks": ["Plane-wave PAW DFT in VASP 6.6.1, at 0 K and with no zero-point energy, in one periodic supercell of the ideal crystal. The learned potential PET-MAD proposed starts, and r²SCAN relaxed them. PBEsol and RPBE are single points on those structures, scaled to each one's own volume, and might themselves prefer others. All three share r²SCAN's corrections for a denser k-mesh and for elastic images. Against five measured pairs of substitutional metals in Cu and Ag, r²SCAN's mean error is 0.03 eV (29%), and it missed our mark on their differences, so close members may be out of order. It binds six measured pairs with interstitial guests in Nb and Ta 8 to 80% too weakly, which met our mark for two interstitials, and missed it for an interstitial with a substitutional guest. Compounds haven't been checked. In three tests in Al and Cu, a larger cell moved r²SCAN's values by 0.001 to 0.08 eV (2 to 60%)."], "members": [{"member": "N (between the sites)", "note": "r²SCAN's are 4.08 Å apart. Its own record lists doubts.", "r²SCAN": 0.076, "PBEsol": 0.083, "RPBE": 0.074}, {"member": "O (between the sites)", "note": "r²SCAN's are 4.08 Å apart.", "r²SCAN": 0.059, "PBEsol": 0.064, "RPBE": 0.053}], "agreement": {"margin": 0.02, "all methods": {"on_each_member's_sign": {"agree": 2, "disagree": 0}, "on_each_pair's_order": {"agree": 0, "disagree": 0, "too_close_to_tell": 1}}, "PBEsol against r²SCAN": {"on_each_member's_sign": {"agree": 2, "disagree": 0}, "on_each_pair's_order": {"agree": 0, "disagree": 0, "too_close_to_tell": 1}, "mean_difference": 0.006, "mean_absolute_difference_as_percent_of_the_mean_size": 8.9, "mean_absolute_difference_in_changes_between_members_as_percent_of_their_mean_size": null}, "RPBE against r²SCAN": {"on_each_member's_sign": {"agree": 2, "disagree": 0}, "on_each_pair's_order": {"agree": 0, "disagree": 0, "too_close_to_tell": 1}, "mean_difference": -0.004, "mean_absolute_difference_as_percent_of_the_mean_size": 5.9, "mean_absolute_difference_in_changes_between_members_as_percent_of_their_mean_size": null}}}, {"quantity": "the binding energy of the closest form calculated (r²SCAN's lowest of any within 0.15 Å of the least distance), positive where the two attract, in eV", "methods_and_checks": ["Plane-wave PAW DFT in VASP 6.6.1, at 0 K and with no zero-point energy, in one periodic supercell of the ideal crystal. The learned potential PET-MAD proposed starts, and r²SCAN relaxed them. PBEsol and RPBE are single points on those structures, scaled to each one's own volume, and might themselves prefer others. All three share r²SCAN's corrections for a denser k-mesh and for elastic images. Against five measured pairs of substitutional metals in Cu and Ag, r²SCAN's mean error is 0.03 eV (29%), and it missed our mark on their differences, so close members may be out of order. It binds six measured pairs with interstitial guests in Nb and Ta 8 to 80% too weakly, which met our mark for two interstitials, and missed it for an interstitial with a substitutional guest. Compounds haven't been checked. In three tests in Al and Cu, a larger cell moved r²SCAN's values by 0.001 to 0.08 eV (2 to 60%)."], "members": [{"member": "N (between the sites)", "note": "r²SCAN's are 2.17 Å apart. Its own record lists doubts.", "r²SCAN": -0.445, "PBEsol": -0.423, "RPBE": -0.42}, {"member": "O (between the sites)", "note": "r²SCAN's are 2.16 Å apart.", "r²SCAN": -0.416, "PBEsol": -0.405, "RPBE": -0.386}], "agreement": {"margin": 0.02, "all methods": {"on_each_member's_sign": {"agree": 2, "disagree": 0}, "on_each_pair's_order": {"agree": 0, "disagree": 0, "too_close_to_tell": 1}}, "PBEsol against r²SCAN": {"on_each_member's_sign": {"agree": 2, "disagree": 0}, "on_each_pair's_order": {"agree": 0, "disagree": 0, "too_close_to_tell": 1}, "mean_difference": 0.0165, "mean_absolute_difference_as_percent_of_the_mean_size": 3.8, "mean_absolute_difference_in_changes_between_members_as_percent_of_their_mean_size": 37.9}, "RPBE against r²SCAN": {"on_each_member's_sign": {"agree": 2, "disagree": 0}, "on_each_pair's_order": {"agree": 1, "disagree": 0}, "mean_difference": 0.0275, "mean_absolute_difference_as_percent_of_the_mean_size": 6.4, "mean_absolute_difference_in_changes_between_members_as_percent_of_their_mean_size": 17.2}}}]}